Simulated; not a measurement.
{"formula": "Pu5Os3", "space_group": "I4/mcm", "property": "Mössbauer parameters", "of": {"nucleus": "189Os"}, "method": {"name": "r²SCAN", "program": "dft", "known_error": "These runs use the DFT code's usual PAW data, as the ground state did."}, "notes": ["The parameters are for atoms at rest. Velocities are for the γ ray of 36.2 keV. The coupling is eQVzz, for the ground level's tabulated quadrupole moment Q of +860 mb (Stone, IAEA, INDC(NDS)-0833, 2021). A site's number counts its element's sites in the structure's order.", "The hyperfine field rests on the calculated magnetic order, leaves out its orbital and dipolar parts, which can be as large, and isn't given as a value. It has hardly been tested at this nucleus, and may be several times off.", "The isomer shift is against a source of ¹⁸⁹Ir, from the density at the nucleus by a straight line that is fitted to the measured shifts of 5 sites. So few sites, none of them in an alloy, make the known error itself unsure, and three of them are complex ions, which we calculated in salts of our own choice. We haven't compared this nucleus's calculated couplings with measured ones.", "Spin–orbit coupling is left out, which can move the gradients at and beside Pu and Os. In our tests it moved some heavy elements' by next to nothing, and Bi's in Bi₂Se₃ by over half.", "The gradients are those of the magnetic state, whose order, uneven filling of the orbitals or slight distortion can give a site a gradient or an asymmetry that the structure's symmetry forbids.", "The remaining notes are on the crystal's structure and ground state.", "A partly filled 5f shell has several states in r²SCAN, and a calculation can end in one that is up to 0.1 eV per atom above the lowest, with another gap and another ranking of the magnetic orders. In our tests, r²SCAN's volumes for metals with moments on plutonium ran from 6% too small to 10% too large.", "The ground state's moments on plutonium are the spins alone, without the orbital moments that spin–orbit coupling brings. The real moments on plutonium, and their order, may be quite different, and in many such metals they vanish.", "DFT can miss strong correlation in the 5f bands of plutonium, so the real states at the Fermi level may be quite different.", "r²SCAN can give a metal moments that are too large, or that the real one lacks, and can choose the wrong order."], "caution": "The crystal's structure or ground state is in some doubt; see the notes after the results.", "values": {"sites": {"Os1": {"isomer_shift_mm_per_s": -2.22, "quadrupole_coupling_mm_per_s": -24.91, "Vzz_1e21_V_per_m2": -35.0, "asymmetry": 0, "Vzz_axis": "along c (towards a neighbouring Os)", "contact_hyperfine_field_T": null}, "Os2": {"isomer_shift_mm_per_s": -2.41, "quadrupole_coupling_mm_per_s": -16.85, "Vzz_1e21_V_per_m2": -23.7, "asymmetry": 0.8, "Vzz_axis": "along c", "contact_hyperfine_field_T": null}}, "mean_isomer_shift_mm_per_s": -2.35}, "structure": {"cell": {"a": 10.802, "c": 6.014}, "sites": [["Pu", "4b", 0, 0.5, 0.25], ["Pu", "16k", 0.0876, 0.2143, 0], ["Os", "4a", 0, 0, 0.25], ["Os", "8h", 0.1546, 0.6546, 0]], "relaxed_in": "r²SCAN", "starting_structure": "a measured one from the Crystallography Open Database"}, "ground_state": {"method": "r²SCAN", "program": "dft", "energy_above_hull_meV_per_atom": 16, "magnetic_order": "ferrimagnetic"}, "notes_on_the_results": {"notes": ["At Os1 the calculation gives a contact hyperfine field of −93.8 T, counted as positive along the crystal's net spin moment.", "At Os2 the calculation gives a contact hyperfine field of −140.1 T, counted as positive along the crystal's net spin moment.", "By Löwdin's projections in the DFT code, Os1's d orbitals hold 6.94 electrons, and dxy + dx²−y² − (dxz + dyz)/2 − dz² is +0.17, with z along the axis of Vzz; Os2's d orbitals hold 6.95 electrons, and dxy + dx²−y² − (dxz + dyz)/2 − dz² is −0.04, with z along the axis of Vzz. These counts move charge from anions to cations, so they compare only between sites with like neighbours, and to about 0.03 electron. A positive imbalance makes Vzz more positive, but uneven p orbitals, which aren't counted, often outweigh it.", "The remaining notes are on the crystal's structure and ground state.", "Its cell's c ends 6% longer than in the measured structure from which it began, which is beyond the usual error."]}, "run_times": {"this_property": ["r²SCAN single point with electric field gradients (16 atoms, 648 k-points, spin-polarised): 11 min on 16 vCPUs (Intel Xeon).", "r²SCAN single point with electric field gradients on a coarser k-mesh as a check (16 atoms, 256 k-points, spin-polarised): 3.5 min on 4 vCPUs (Intel Xeon).", "r²SCAN single point (16 atoms, 256 k-points, spin-polarised): 2.8 min on 16 vCPUs (AMD EPYC).", "Together these used 3.9 vCPU-hours."]}}